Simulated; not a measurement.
{"formula": "BaZnBiF", "space_group": "P4/nmm", "property": "orbital make-up of the electronic states", "method": {"name": "r²SCAN+rVV10, with Löwdin's projections of the states", "program": "our DFT code", "known_error": "In our tests on 61 crystals, our DFT code and VASP agreed within 0.05 eV on a centre and 1 point on a share nine times in ten, but another choice of orbitals often changes a share by 10 to 60% of itself, and typically moves a centre by 0.1 eV, or by 0.3 for an early metal's d and 0.7 for a metal's p."}, "notes": ["Our DFT code projects the states on free atoms' orbitals, made orthogonal by Löwdin's method, and our own script averages over energy, so counts and shares are approximate.", "A shell's centre is the mean energy of the middle 80% of its filled states, over all its element's atoms, and its marks are the means around their 10% and 90% points. Its count includes its share of the bonds, so a formally empty shell has one too.", "What a shell has below the lowest energy that is counted, as in the 2s bands of N, O and F, is left out, so its count can be short.", "In our tests against measurement (in arXiv:1505.05245 and arXiv:2007.11150), r²SCAN put the d states of Zn and Cd 1.6 to 3.2 eV too high.", "Densities of states are of both spins, and are converged to about 5%, except beside narrow peaks and in dips. Those at the Fermi level are averaged over about 0.1 eV, so beside a steep edge they take in its tail.", "The rest of the states lies in shells that aren't named, such as most elements' outer s, or in no orbital, as between the atoms. Most metals' empty p shells aren't projected on, so their neighbours' counts and shares take in part of that weight.", "The empty d shell of Ba is projected on for the shares, and not for the counts.", "The d shell of Ba is wide enough to take in part of the neighbours' states, so its weight at the Fermi level can be too high.", "These states are calculated without spin–orbit coupling, which would split Ba 5p and Bi 6p."], "caution": "The crystal's structure or ground state is in some doubt; see the notes after the results.", "values": {"filled_shells": {"Ba 5p": {"electrons_per_atom": 6.0, "centre_eV": -13.8, "lower_mark_eV": -14.0, "upper_mark_eV": -12.9}, "Zn 3d": {"electrons_per_atom": 10.0, "centre_eV": -7.52, "lower_mark_eV": -7.7, "upper_mark_eV": -7.4}, "Bi 6s": {"electrons_per_atom": 1.9, "centre_eV": -10.98, "lower_mark_eV": -11.7, "upper_mark_eV": -7.6}, "Bi 6p": {"electrons_per_atom": 4.6, "centre_eV": -2.3, "lower_mark_eV": -4.9, "upper_mark_eV": -0.8}, "F 2p": {"electrons_per_atom": 5.7, "centre_eV": -6.24, "lower_mark_eV": -6.5, "upper_mark_eV": -5.9}}, "states_at_the_fermi_level_per_eV_per_atom": 0.074, "mean_states_per_eV_per_atom_in_ranges_from_the_fermi_level": {"−1.5 to 0 eV": 0.29, "−0.3 to 0 eV": 0.12, "0 to 0.3 eV": 0.028, "0 to 1.5 eV": 0.053}, "shares_at_the_fermi_level_percent": {"Bi 6p": 63, "Ba 5d": 9, "Zn 3d": 2, "F 2p": 1, "the rest": 26}, "states_at_the_fermi_level_per_eV_per_atom_of_its_element": {"Ba 5d": 0.026, "Zn 3d": 0.005, "Bi 6s": 0.0, "Bi 6p": 0.19, "F 2p": 0.002}}, "structure": {"origin_choice": 2, "cell": {"a": 4.509, "c": 9.664}, "sites": [["Ba", "2c", 0.25, 0.25, 0.3545], ["Zn", "2a", 0.75, 0.25, 0], ["Bi", "2c", 0.25, 0.25, 0.8257], ["F", "2b", 0.75, 0.25, 0.5]], "relaxed_in": "r²SCAN+rVV10", "starting_structure": "a calculated one, made by putting other elements into a structure from the Materials Project or the Crystallography Open Database and relaxing it with the learned potential PET-OMat"}, "ground_state": {"method": "r²SCAN+rVV10", "program": "our DFT code", "energy_above_hull_meV_per_atom": 0, "magnetic_order": "none"}, "notes_on_the_results": {"notes": ["Energies are from the Fermi level, and states are counted down to −12 eV, or −17 for Ba 5p, Zn 3d and Bi 6s. A shell may have gaps between its marks, so its centre is a mean and needn't be a level. Weight in a distant band can pull a mark far out, and the centre too.", "Within 1.5 eV of the Fermi level the density of states, per eV and atom and averaged over about 0.1 eV, is highest (0.50) at −1.00 eV. It stays above half of that from −2.93 to −0.78 eV, which reaches beyond those 1.5 eV. Within 1.5 eV of the Fermi level it is lowest (0.024) at +0.25 eV.", "The remaining notes are on the crystal's structure and ground state.", "The ground state's bands, in r²SCAN+rVV10, touch or overlap only slightly, and that functional can close a real gap.", "Spin–orbit coupling takes the ground state's density of states at the Fermi level from 0.07 to 0.05 per eV per atom."]}, "run_times": {"this_property": ["Our DFT code, r²SCAN+rVV10 single point with density of states, 2 runs (8 atoms, 256 k-points, 1,575-point k-mesh for the density of states): 15 to 17 s each on 16 vCPUs (AMD EPYC).", "Of these, the runs added for the analysis of the shells (methods run: r²SCAN+rVV10) used 4.5 vCPU-minutes.", "Of these, the runs added for the analysis of the Fermi level (methods run: r²SCAN+rVV10) used 4.0 vCPU-minutes.", "A calculation may also rest on runs that weren't added for it."]}}